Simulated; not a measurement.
{"material": "amorphous CaZrO₃ on GaN", "family": "amorphous insulators on GaN and silicon carbide", "design": {"channel": "GaN", "host": "Ca", "guest": "Zr", "share": 0.5, "nitrogen": 0}, "what": "one cell of amorphous CaZrO₃", "formula": "Ca21Zr21O63", "method": "Quenched from the melt with the learned potential PET-MAD, which also gave the vibrations, and relaxed with its cell in r²SCAN (our DFT code). The gap with vibrations is from one snapshot, so its difference from the gap at rest is noisy. A gap is at Γ. It passes over one filled level for every 20 anions, and up to as many empty ones that are spread over fewer than ten atoms. The optical permittivity is from r²SCAN in VASP.", "check_against_measurements": {"summary": "Barriers for holes were compared with 18 photoemission values from three groups, mostly of simple oxides on GaN. A change of insulator within one group's values was 0.63 eV off, against 1.03 eV for predicting no change, but among the metal oxides alone it was hardly better than predicting no change. Barriers for electrons failed the same check (1.6 eV off, no better than no change), and oxynitrides, the interface's own dipole and the other properties are unchecked.", "properties": {"barrier for holes": {"bar": "missed, with an error in a change of 0.63 eV, where 0.5 was allowed and predicting no change gives 1.03", "least_change_taken_as_resolved": "0.65 eV"}}, "failed": {"barrier for electrons": "an error in a change of 1.63 eV, against a bar of 0.50 and 1.60 for predicting no change"}}, "known_limit": "Against 12 measured cases on GaN and SiC, ten of this method's conduction edges were within about 0.8 eV, as often high as low. MgO's was about 3 eV too low, and that of an oxide of Al and Ti 1.5 eV too high. So a change in the barrier for electrons between insulators was no better than predicting none.", "caveats": ["By our own rule, a cell is partly crystallised if its cations' strongest Bragg peak is over half a perfect crystal's. Glassy ones have 0.15 to 0.4 of it, and some lie between.", "The hybrid's gaps of these glasses can miss those of real films by about 2 eV either way. Silica's is 9.9 eV against a measured 8.9 (Afanas'ev and Stesmans, 2000), and MgO's barriers on GaN are 2.3 eV for holes and 0.1 for electrons, against a measured 1.2 and 2.8 (Supardan and colleagues, 2019)."], "quench_ps": 13.8, "partly_crystallised": false, "density_g_cm3": 4.158, "optical_permittivity_zz": 3.599, "gap_ev": {"r2scan": 4.218, "hse06": 5.248, "dielectric_dependent_pbe0": 6.244, "dielectric_dependent_pbe0_with_vibrations": 5.616}, "cations": {"Ca": {"anions_around": 6.048, "median_bond_angstrom": 2.376}, "Zr": {"anions_around": 6.095, "median_bond_angstrom": 2.118}}, "largest_force_left_ev_angstrom": 0.05, "structure_from_learned_potential": {"lattice_angstrom": [[11.693, 0.0, 0.0], [0.0, 11.693, 0.0], [0.0, 0.0, 11.693]], "sites_fractional": [["O", 0.4105, 0.8489, 0.2048], ["Zr", 0.0054, 0.1579, 0.2187], ["O", 0.6903, 0.7659, 0.7236], ["O", 0.1789, 0.3051, 0.4002], ["O", 0.319, 0.5136, 0.3068], ["O", 0.8767, 0.6258, 0.1822], ["Ca", 0.5263, 0.751, 0.0638], ["Ca", 0.748, 0.2232, 0.3409], ["Zr", 0.5552, 0.8602, 0.7603], ["Ca", 0.4805, 0.4473, 0.1856], ["Ca", 0.8187, 0.9092, 0.8132], ["Ca", 0.2096, 0.114, 0.4722], ["Ca", 0.8038, 0.5198, 0.3588], ["O", 0.5956, 0.2826, 0.7301], ["O", 0.9709, 0.2935, 0.6491], ["O", 0.0829, 0.3003, 0.167], ["Ca", 0.6267, 0.0325, 0.5051], ["O", 0.7065, 0.4985, 0.653], ["O", 0.6838, 0.3894, 0.4204], ["Zr", 0.0348, 0.3429, 0.4828], ["O", 0.8122, 0.4155, 0.1741], ["O", 0.1174, 0.056, 0.2983], ["Zr", 0.7294, 0.3038, 0.0653], ["Ca", 0.0243, 0.6484, 0.8466], ["O", 0.9789, 0.471, 0.4004], ["O", 0.458, 0.1478, 0.8569], ["O", 0.5688, 0.011, 0.6815], ["O", 0.2915, 0.9576, 0.3993], ["O", 0.1817, 0.8168, 0.1612], ["Zr", 0.3085, 0.6824, 0.2531], ["Zr", 0.4652, 0.168, 0.2311], ["Ca", 0.816, 0.3794, 0.7607], ["O", 0.9345, 0.8344, 0.2297], ["Zr", 0.1212, 0.3729, 0.7564], ["O", 0.0924, 0.4667, 0.8905], ["O", 0.9289, 0.7705, 0.7217], ["O", 0.1904, 0.8972, 0.6919], ["O", 0.1417, 0.4466, 0.5937], ["Ca", 0.2631, 0.5351, 0.9834], ["O", 0.6353, 0.958, 0.8833], ["Zr", 0.8821, 0.1365, 0.5931], ["O", 0.7342, 0.1882, 0.5359], ["Zr", 0.2929, 0.8245, 0.8156], ["Zr", 0.2255, 0.3896, 0.2344], ["O", 0.1427, 0.6735, 0.3335], ["Zr", 0.1575, 0.0652, 0.762], ["O", 0.3831, 0.7157, 0.3972], ["Ca", 0.2851, 0.8188, 0.5238], ["O", 0.4941, 0.5102, 0.5319], ["O", 0.6219, 0.5864, 0.2505], ["Ca", 0.0677, 0.9143, 0.9981], ["O", 0.406, 0.8033, 0.6843], ["O", 0.0852, 0.8008, 0.516], ["Zr", 0.803, 0.6435, 0.6561], ["O", 0.5398, 0.0355, 0.1383], ["O", 0.8603, 0.3393, 0.9478], ["O", 0.444, 0.2891, 0.5628], ["O", 0.9901, 0.735, 0.0182], ["O", 0.3186, 0.0926, 0.1438], ["O", 0.3944, 0.6192, 0.1109], ["Ca", 0.0475, 0.6195, 0.4974], ["O", 0.8599, 0.9386, 0.0018], ["O", 0.1358, 0.5449, 0.1406], ["O", 0.3007, 0.3695, 0.0827], ["O", 0.1089, 0.2149, 0.8435], ["O", 0.8083, 0.1215, 0.7553], ["Ca", 0.9839, 0.4375, 0.0674], ["Zr", 0.5636, 0.9208, 0.2831], ["Ca", 0.5553, 0.6571, 0.4319], ["Zr", 0.0472, 0.6962, 0.195], ["O", 0.4959, 0.0708, 0.3631], ["O", 0.6783, 0.8424, 0.1715], ["Ca", 0.3288, 0.4262, 0.4879], ["Zr", 0.2518, 0.9598, 0.2399], ["O", 0.0079, 0.9833, 0.8127], ["Ca", 0.7245, 0.0354, 0.1097], ["O", 0.8431, 0.1823, 0.1614], ["Ca", 0.9199, 0.1455, 0.9241], ["O", 0.2434, 0.9804, 0.8988], ["O", 0.9225, 0.5399, 0.7221], ["O", 0.604, 0.2626, 0.1929], ["Ca", 0.2083, 0.2074, 0.0208], ["Zr", 0.4045, 0.2494, 0.724], ["O", 0.9441, 0.206, 0.413], ["Ca", 0.8186, 0.8637, 0.3882], ["O", 0.6172, 0.8426, 0.4265], ["O", 0.4453, 0.8321, 0.9051], ["O", 0.2933, 0.3684, 0.7791], ["O", 0.2114, 0.6924, 0.8677], ["O", 0.8366, 0.6691, 0.492], ["O", 0.6262, 0.4412, 0.0371], ["Zr", 0.0149, 0.8918, 0.6299], ["O", 0.0536, 0.0932, 0.0677], ["O", 0.7168, 0.0216, 0.3183], ["O", 0.374, 0.3021, 0.286], ["Zr", 0.7212, 0.5588, 0.1197], ["Zr", 0.833, 0.7958, 0.0907], ["Ca", 0.4289, 0.0103, 0.9883], ["O", 0.063, 0.0695, 0.6035], ["O", 0.7188, 0.688, 0.0062], ["O", 0.7023, 0.1658, 0.9636], ["Zr", 0.5996, 0.3855, 0.5645], ["O", 0.2801, 0.144, 0.6649], ["O", 0.8622, 0.9629, 0.5627], ["Zr", 0.6324, 0.1264, 0.81]]}, "structure_after_r2scan": {"lattice_angstrom": [[11.611, 0.17, 0.375], [0.17, 11.741, -0.181], [0.375, -0.181, 11.048]], "sites_fractional": [["O", 0.4148, 0.8326, 0.1257], ["Zr", 0.0099, 0.1814, 0.2372], ["O", 0.6776, 0.7645, 0.7178], ["O", 0.1459, 0.2805, 0.3666], ["O", 0.3078, 0.5331, 0.3158], ["O", 0.872, 0.6193, 0.1926], ["Ca", 0.5223, 0.7134, 0.9748], ["Ca", 0.747, 0.2571, 0.3448], ["Zr", 0.5528, 0.8814, 0.6908], ["Ca", 0.4675, 0.4467, 0.1927], ["Ca", 0.8117, 0.8946, 0.8073], ["Ca", 0.2107, 0.1087, 0.4704], ["Ca", 0.8345, 0.5246, 0.3792], ["O", 0.5563, 0.2884, 0.8032], ["O", 0.9906, 0.282, 0.6434], ["O", 0.0778, 0.3108, 0.1429], ["Ca", 0.5854, 0.1024, 0.5118], ["O", 0.7183, 0.5071, 0.7178], ["O", 0.7115, 0.404, 0.4694], ["Zr", 0.0249, 0.3645, 0.4851], ["O", 0.8001, 0.4097, 0.1954], ["O", 0.0905, 0.0537, 0.3244], ["Zr", 0.7275, 0.3077, 0.0651], ["Ca", 0.0545, 0.6476, 0.8271], ["O", 0.0426, 0.4888, 0.3501], ["O", 0.3299, 0.1227, 0.8628], ["O", 0.5127, 0.0749, 0.6972], ["O", 0.3022, 0.9515, 0.34], ["O", 0.1762, 0.8116, 0.1407], ["Zr", 0.3192, 0.698, 0.2148], ["Zr", 0.4479, 0.1703, 0.2266], ["Ca", 0.8633, 0.3884, 0.7596], ["O", 0.9275, 0.8252, 0.2564], ["Zr", 0.1402, 0.3369, 0.7406], ["O", 0.0493, 0.4579, 0.8452], ["O", 0.9235, 0.7397, 0.7185], ["O", 0.2302, 0.9421, 0.6374], ["O", 0.1688, 0.4251, 0.578], ["Ca", 0.2805, 0.509, 0.9614], ["O", 0.6343, 0.9705, 0.8342], ["Zr", 0.879, 0.1167, 0.5737], ["O", 0.7258, 0.228, 0.635], ["Zr", 0.2943, 0.7948, 0.7627], ["Zr", 0.2029, 0.4091, 0.2466], ["O", 0.1595, 0.7179, 0.3454], ["Zr", 0.1902, 0.0614, 0.7726], ["O", 0.4303, 0.753, 0.339], ["Ca", 0.2901, 0.8185, 0.4804], ["O", 0.5004, 0.5122, 0.5723], ["O", 0.6027, 0.5703, 0.2859], ["Ca", 0.0627, 0.8944, 0.9901], ["O", 0.4182, 0.7787, 0.6195], ["O", 0.1517, 0.7441, 0.6352], ["Zr", 0.7983, 0.6453, 0.6462], ["O", 0.526, 0.0233, 0.1285], ["O", 0.863, 0.3326, 0.9498], ["O", 0.4808, 0.2793, 0.5729], ["O", 0.9851, 0.7253, 0.0239], ["O", 0.3099, 0.1001, 0.1379], ["O", 0.402, 0.6023, 0.0837], ["Ca", 0.1106, 0.6032, 0.5033], ["O", 0.8502, 0.9308, 0.0135], ["O", 0.1423, 0.5536, 0.1292], ["O", 0.3082, 0.369, 0.0977], ["O", 0.0957, 0.1989, 0.8521], ["O", 0.8347, 0.0917, 0.7597], ["Ca", 0.9762, 0.4492, 0.0614], ["Zr", 0.5014, 0.9057, 0.2655], ["Ca", 0.5541, 0.6687, 0.4712], ["Zr", 0.0478, 0.6941, 0.2067], ["O", 0.4838, 0.0689, 0.3564], ["O", 0.6791, 0.8736, 0.2329], ["Ca", 0.3621, 0.4105, 0.4918], ["Zr", 0.2026, 0.978, 0.2046], ["O", 0.0277, 0.9542, 0.8047], ["Ca", 0.7134, 0.0446, 0.1254], ["O", 0.8522, 0.1787, 0.164], ["Ca", 0.9245, 0.1348, 0.9373], ["O", 0.2349, 0.9249, 0.8834], ["O", 0.9303, 0.5162, 0.571], ["O", 0.6028, 0.2461, 0.1988], ["Ca", 0.2189, 0.2204, 0.013], ["Zr", 0.4093, 0.23, 0.739], ["O", 0.9259, 0.2417, 0.4096], ["Ca", 0.7795, 0.8787, 0.4196], ["O", 0.594, 0.9, 0.5117], ["O", 0.4471, 0.8271, 0.8425], ["O", 0.2938, 0.3599, 0.8153], ["O", 0.2424, 0.6634, 0.8513], ["O", 0.7609, 0.6818, 0.4811], ["O", 0.6268, 0.4478, 0.0465], ["Zr", 0.0374, 0.8912, 0.6383], ["O", 0.0802, 0.0687, 0.0908], ["O", 0.7724, 0.0787, 0.4388], ["O", 0.3722, 0.3079, 0.3131], ["Zr", 0.7087, 0.56, 0.1492], ["Zr", 0.8268, 0.7948, 0.1156], ["Ca", 0.4172, 0.9814, 0.9692], ["O", 0.0523, 0.0584, 0.5855], ["O", 0.7028, 0.6983, 0.0405], ["O", 0.7059, 0.1612, 0.9671], ["Zr", 0.6146, 0.3967, 0.6187], ["O", 0.2507, 0.1917, 0.653], ["O", 0.8787, 0.9298, 0.5846], ["Zr", 0.6629, 0.1387, 0.794]]}, "run_times": ["r²SCAN and HSE06 on the channel's crystal in our DFT code (4 atoms): 11 s on 16 vCPUs (Intel Xeon).", "melt, quench and vibrations of the glass with PET-MAD, 6 runs (105 atoms): 1,659 to 1,747 s each on 4 vCPUs (AMD EPYC).", "r²SCAN relaxation of the glass in our DFT code, 6 runs (105 atoms): 138 to 1,186 s each on 16 vCPUs (AMD EPYC, Intel Xeon).", "levels of the glass in our DFT code, once with HSE06 and twice with dielectric-dependent PBE0, 6 runs (105 atoms): 215 to 471 s each on 16 vCPUs (AMD EPYC, Intel Xeon).", "melt and quench of the insulator on the channel with PET-MAD, 10 runs (287 atoms): 703 to 1,582 s each on 16 vCPUs (AMD EPYC, Intel Xeon).", "r²SCAN relaxation of the stack in our DFT code, 10 runs (377 atoms): 319 to 1,016 s each on 16 vCPUs (AMD EPYC, Intel Xeon)."]}